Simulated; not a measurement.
{"formula": "BaCu4As3", "space_group": "P4/mmm", "property": "relaxed structure and formation energy", "method": {"name": "r²SCAN", "program": "dft", "known_error": "On compounds other than oxides and halides in our tests, it missed measured formation enthalpies by 0.06 eV per atom and volumes by 1.6% on average. Its competing phases and elements may have used any of our builds. Put on one zero, their energies agreed within 0.13 meV per atom in nine of ten, but about one magnetic run in fifty ended in another state."}, "notes": ["A learned potential took the relaxation's first steps, and DFT finished it. No distortion of lower symmetry was looked for, except any that an order of spins or orbitals brings, so the crystal may be unstable against one.", "The hull is built from a list of measured and predicted phases of these elements, in the same method. Most of those were relaxed by a learned potential and then loosely by DFT, which in a few left the potential's cell as it was.", "In our tests the cohesive energies of 22 transition metals missed by 0.4 eV per atom on average, and a compound carries its elements' errors in proportion.", "The states at the Fermi level are averaged over about 0.1 eV.", "A label such as As1 counts that element's sites, in the structure's order.", "The formation energy is relative to bcc Ba, fcc Cu and black As (not its usual form).", "Our list of phases has no other structure of this formula, so none was compared."], "values": {"formation_energy_eV_per_atom": -0.385, "energy_above_hull_meV_per_atom": 28, "cohesive_energy_eV_per_atom": 3.66, "band_gap_eV": 0.0, "states_at_fermi_level_per_eV_per_atom": 0.41, "unenhanced_sommerfeld_coefficient_mJ_per_K2_per_mol_of_atoms": 0.96, "density_g_per_cm3": 6.79, "volume_Å3_per_atom": 18.85, "magnetic_order": "none", "dimensions_of_bonding": 3, "is_polar": false, "nearest_neighbours_Å": {"Cu–As": 2.41, "Ba–As": 3.42}, "neighbours": {"Ba": "8 As at 3.42 Å [BaAs₈ cube]", "Cu": "4 As (2 at 2.41 and 2 at 2.48 Å) and 5 Cu (1 at 2.81 and 4 at 2.90 Å) [CuAs₄ tetrahedron, angles 107 to 117°]", "As1": "8 Cu at 2.48 Å", "As2": "4 Cu at 2.41 Å and 4 Ba at 3.42 Å"}, "shortest_distances_of_other_pairs_Å": {"Ba–Cu": 3.71}, "lowest_mixture_of_other_formulas": [{"formula": "BaCu8As4", "space_group": "I4/m", "share_of_atoms": 0.609, "formation_energy_eV_per_atom": -0.274, "structure_is_from": "the Materials Project"}, {"formula": "Ba2Cu3As4", "space_group": "Ibam", "share_of_atoms": 0.281, "formation_energy_eV_per_atom": -0.692, "structure_is_by_analogy": true}, {"formula": "BaCu2As4", "space_group": "Fddd", "share_of_atoms": 0.109, "formation_energy_eV_per_atom": -0.471, "structure_is_by_analogy": true}], "energy_above_that_mixture_meV_per_atom": 28}, "structure": {"cell": {"a": 4.097, "c": 8.983}, "sites": [["Ba", "1a", 0, 0, 0], ["Cu", "4i", 0, 0.5, 0.3438], ["As", "1b", 0, 0, 0.5], ["As", "2h", 0.5, 0.5, 0.2029]], "relaxed_in": "r²SCAN", "before_relaxation": {"source": "a calculated one from the Alexandria database", "space_group": "P4/mmm", "cell": {"a": 4.157, "c": 8.911}, "sites": [["Ba", "1a", 0, 0, 0], ["Cu", "4i", 0, 0.5, 0.3417], ["As", "1b", 0, 0, 0.5], ["As", "2h", 0.5, 0.5, 0.198]]}}, "notes_on_the_results": {"notes": ["Through its 8 As, Ba shares faces with 4 Ba, edges with 4 Ba and 8 Cu, and corners with 16 Cu. Through its 4 As, Cu shares edges with 2 Ba and 5 Cu, and corners with 4 Ba and 10 Cu (Cu–As–Cu 109 to 180°).", "The relaxed crystal is itself among the listed phases, one from Alexandria.", "No lower state came from starting with parallel spins."]}, "run_times": {"relaxation_and_ground_state": ["The learned potential PET-MAD, first guess at the structure, which DFT may not use (8 atoms): 12 s on 4 vCPUs (AMD EPYC).", "r²SCAN single point, 5 runs (8 atoms): from 9 s (216 k-points, light settings) to 19 s (216 k-points, spin-polarised, light settings) on 4 vCPUs (Intel Xeon), summing to 66 s.", "r²SCAN relaxation, 2 runs (8 atoms, 5 steps): 12 s (256 k-points) and 58 s (576 k-points) on 4 vCPUs.", "r²SCAN single point with band energies (8 atoms, 294 k-points, bands at 148 k-points): 24 s on 4 vCPUs (Intel Xeon Platinum 8488C).", "Together these used 11 vCPU-minutes."]}}